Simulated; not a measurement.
{"material": "amorphous Si₇₅Zr₁₇B₈ oxide", "nominal_atomic_percent": {"B": 2.7, "O": 66.22, "Si": 25.34, "Zr": 5.74}, "how_its_cells_were_made": "The learned potential PET-MAD-S 1.6 cooled 6 melts of about 99 atoms (starting temperature 4400 to 4500 K) at 120 K/ps, with its pressure corrected to DFT's, to 45% of their starting temperature, and then to 300 K in a few ps. VASP, in r²SCAN+rVV10 without spin, then relaxed each glass's atoms and volume at 0 K. Springs kept the hot anions from pairing. So fast a quench leaves more disorder than a real glass has, and the composition may really crystallise or unmix.", "cell": "Number 4 of 6. One cell's values scatter about the glass's.", "atoms_in_the_cell": {"B": 2, "O": 65, "Si": 25, "Zr": 6}, "structure": {"method": "A learned potential's quench, last relaxed in r²SCAN+rVV10 by our DFT code.", "cubic_cell_side_angstrom": 10.986, "positions_angstrom": {"B": [[10.04, 8.45, 8.98], [3.42, 2.82, 9.44]], "O": [[9.65, 9.7, 8.83], [6.38, 8.95, 5.69], [4.49, 3.39, 10.08], [9.72, 0.9, 7.31], [7.31, 10.56, 7.46], [5.92, 6.8, 3.35], [9.68, 6.36, 3.59], [0.39, 10.8, 1.17], [1.15, 10.14, 3.67], [3.26, 1.52, 9.1], [3.45, 6.53, 2.47], [3.81, 3.14, 6.48], [8.45, 8.8, 3.24], [0.14, 9.6, 6.1], [0.1, 0.69, 9.6], [4.51, 7.3, 9.67], [4.16, 10.09, 4.33], [0.09, 7.1, 5.57], [8.4, 3.49, 2.44], [10.6, 4.63, 8.09], [1.27, 5.75, 3.66], [3.77, 9.67, 10.51], [2.87, 8.95, 8.05], [4.91, 8.56, 1.65], [6.04, 3.3, 7.89], [0.02, 3.17, 2.42], [7.04, 2.89, 10.32], [4.11, 0.03, 1.85], [2.3, 9.07, 1.58], [8.43, 9.51, 0.62], [3.98, 7.64, 5.73], [5.51, 6.16, 0.83], [7.04, 0.74, 0.89], [6.25, 0.51, 3.45], [4.27, 5.24, 7.67], [8.98, 1.11, 2.88], [10.61, 4.54, 5.38], [3.55, 4.41, 4.06], [2.2, 0.05, 5.98], [0.92, 2.61, 6.8], [6.34, 5.29, 9.56], [8.49, 10.72, 5.23], [5.61, 3.21, 2.75], [1.78, 5.09, 6.74], [9.83, 1.88, 0.6], [1.96, 6.12, 9.1], [8.48, 0.87, 9.62], [10.73, 7.74, 8.03], [8.47, 2.34, 5.35], [5.73, 3.18, 5.18], [6.13, 5.36, 6.13], [5.94, 0.66, 9.46], [5.31, 9.3, 8.33], [10.79, 0.95, 4.97], [7.09, 7.65, 10.26], [1.39, 2.21, 0.39], [10.83, 8.37, 2.21], [8.8, 8.41, 6.45], [8.73, 6.99, 1.31], [4.72, 0.36, 7.01], [0.27, 4.66, 0.15], [2.48, 3.65, 8.82], [2.33, 4.26, 1.76], [3.84, 1.7, 3.91], [9.74, 7.65, 10.07]], "Si": [[4.95, 6.99, 2.09], [1.0, 3.6, 1.16], [0.83, 10.71, 5.14], [10.42, 8.22, 6.46], [5.84, 10.84, 8.09], [5.83, 6.6, 10.3], [9.57, 2.46, 2.09], [9.35, 1.07, 5.73], [10.91, 5.88, 4.52], [0.45, 4.14, 6.74], [0.23, 1.1, 0.18], [4.57, 3.16, 3.98], [0.9, 9.6, 2.16], [4.58, 0.32, 3.39], [2.64, 5.24, 3.01], [8.41, 8.01, 0.11], [9.71, 0.34, 8.8], [2.74, 5.11, 8.05], [5.22, 4.08, 6.7], [7.13, 1.28, 10.38], [7.74, 9.65, 6.18], [3.76, 9.6, 1.14], [5.96, 3.72, 9.46], [4.0, 8.77, 9.18], [9.41, 7.65, 2.65]], "Zr": [[5.75, 7.05, 5.28], [3.85, 9.56, 6.26], [0.11, 5.8, 9.54], [7.82, 10.54, 2.3], [7.23, 2.5, 3.72], [2.7, 1.76, 7.19]]}}, "density": {"method": "The volume that VASP's r²SCAN+rVV10 gave after the learned potential's quench.", "known_error": "It was 4% from the measured density (root mean square) in 45 oxide glasses and dense films.", "g_per_cm3": 2.89}, "thermal_conductivity": {"method": "Calculated by the harmonic theory of Allen and Feldman, in r²SCAN+rVV10 without spin, by our plane-wave PAW DFT code. That relaxed the cell's atoms again at its volume, to 0.003 eV/Å, and found its force constants by perturbation theory, at 500 eV and Γ. They were interpolated to 4×4×4 wavevectors, with the long-ranged forces of the Born charges. A mode's diffusivity sums its couplings to the others by the heat flux, and we gave that sum's delta function a Gaussian's standard deviation of 1.5 meV, which is four spacings of the lower half of the modes. The modes have Bose–Einstein statistics, and the structure is frozen at every temperature. Anharmonicity, the long free paths of sound waves, any electrons' heat and a film's interfaces are left out.", "known_error": "It usually reads low, and it failed its check on films. For about 55 bulk oxide glasses at room temperature, it gave a median 0.8 of the measured value, and 0.65 to 1.1 for eight in ten. About a quarter of those were measured as diffusivities, which we multiplied by our own heat capacities. For 19 oxide and nitride films the median was 0.8 too, but that range was 0.5 to 1.6, and it predicted the changes between one laboratory's films no better than assuming none. In–Zn and In–Ga–Zn oxides read 0.45 to 0.75, and no oxide of Hf or Zr could be checked. Other temperatures are nearly unchecked, and the cold values can be much lower still, as Si₃N₄'s was at 100 K.", "at_300_k_w_per_m_k": 0.777, "along_x_y_and_z_at_300_k_w_per_m_k": [0.684, 0.751, 0.896], "by_temperature_w_per_m_k": {"100 K": 0.402, "150 K": 0.549, "200 K": 0.65, "250 K": 0.723, "300 K": 0.777, "400 K": 0.853, "500 K": 0.901, "600 K": 0.932}}, "dielectric_response": {"method": "Perturbation theory in r²SCAN+rVV10 by our DFT code, on a shifted 2×2×2 mesh, with the ions' part from the harmonic modes at Γ. One soft mode can dominate that part in a cell.", "known_error": "These weren't themselves checked against measurements. In 356 oxide cells both constants were a median 2% above those of a method in VASP, whose static constant erred by about 25% against measured oxides. That one was 1.6 to 1.8 times too high for five of nine films with much La or Zr, and only 0.4 to 0.6 of the four highest measured constants, those of Nb₂O₅, SrTa₂O₆, LaLuO₃ and a bismuth borate.", "electronic_dielectric_constant": 2.59, "static_dielectric_constant": 6.08, "mean_born_charges_e": {"B": 2.08, "O": -1.74, "Si": 3.34, "Zr": 4.17}}, "run_times": ["r²SCAN+rVV10 relaxation, perturbation theory with a field and Allen–Feldman sums in our DFT code (98 atoms): 437 s on 16 vCPUs (AMD EPYC)."]}